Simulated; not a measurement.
{"formula": "Sr2Ag3AuSn4", "space_group": "P-4m2", "property": "Mössbauer parameters", "of": {"nucleus": "119Sn"}, "method": {"name": "r²SCAN", "program": "dft", "known_error": "In our tests its isomer shifts missed 27 measured ones by 0.12 mm/s on average, and its splittings were typically a quarter off, and too large for tin(II)."}, "notes": ["The parameters are for atoms at rest. Velocities are for the γ ray of 23.87 keV. The splitting has the sign of eQVzz, for the excited level's tabulated quadrupole moment Q of −132 mb (Stone, IAEA, INDC(NDS)-0833, 2021). A site's number counts its element's sites in the structure's order.", "The isomer shift is against CaSnO₃ or SnO₂, from the density at the nucleus by a straight line that is fitted to the measured shifts of 27 sites. How well it ranks similar crystals hasn't been tested.", "Spin–orbit coupling is left out, which can move the gradients at and beside Au and Sn. In our tests it moved some heavy elements' by next to nothing, and Bi's in Bi₂Se₃ by over half."], "structure": {"cell": {"a": 4.684, "c": 11.587}, "sites": [["Sr", "2g", 0, 0.5, 0.2391], ["Ag", "1a", 0, 0, 0], ["Ag", "2g", 0, 0.5, 0.6389], ["Au", "1b", 0.5, 0.5, 0], ["Sn", "1c", 0.5, 0.5, 0.5], ["Sn", "1d", 0, 0, 0.5], ["Sn", "2g", 0, 0.5, 0.872]], "relaxed_in": "r²SCAN", "starting_structure": "a calculated one from the Alexandria database"}, "values": {"sites": {"Sn1": {"isomer_shift_mm_per_s": 2.25, "quadrupole_splitting_mm_per_s": 1.07, "Vzz_1e21_V_per_m2": -12.9, "asymmetry": 0, "Vzz_axis": "along c"}, "Sn2": {"isomer_shift_mm_per_s": 2.25, "quadrupole_splitting_mm_per_s": 1.09, "Vzz_1e21_V_per_m2": -13.1, "asymmetry": 0, "Vzz_axis": "along c"}, "Sn3": {"isomer_shift_mm_per_s": 1.87, "quadrupole_splitting_mm_per_s": 0.18, "Vzz_1e21_V_per_m2": -2.21, "asymmetry": 0.21, "Vzz_axis": "at right angles to c"}}, "mean_isomer_shift_mm_per_s": 2.06}, "ground_state": {"method": "r²SCAN", "program": "dft", "energy_above_hull_meV_per_atom": 24, "magnetic_order": "none"}, "notes_on_the_results": {"notes": ["By Löwdin's projections, Sn1's valence shell holds 1.55 s and 2.87 p electrons, of which the p orbital along the axis of Vzz holds 1.13 electrons, and the two across it 0.87 each on average; Sn2's valence shell holds 1.54 s and 2.87 p electrons, of which the p orbital along the axis of Vzz holds 1.13 electrons, and the two across it 0.87 each on average; Sn3's valence shell holds 1.46 s and 3.18 p electrons, of which the p orbital along the axis of Vzz holds 1.09 electrons, and the two across it 1.04 each on average. These counts move charge from anions to cations, so they compare only between sites with like neighbours, and to about 0.03 electron. In our tests such counts followed large changes of a gradient, but not always those of about 10%. In a few test crystals an s electron was worth about +3.6 mm/s of shift, and a p electron −0.4."]}, "run_times": {"this_property": ["r²SCAN single point with electric field gradients, 2 runs (10 atoms): 19 s (726 k-points) and 30 s (1,568 k-points) on 16 vCPUs (AMD EPYC).", "r²SCAN single point (10 atoms, 384 k-points): 53 s on 4 vCPUs (AMD EPYC).", "Together these used 17 vCPU-minutes."]}}